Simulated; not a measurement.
{"formula": "Ni2TaAl", "space_group": "Fm-3m", "property": "relaxed structure and ground state", "method": {"name": "OFR2", "program": "VASP 6.6.1", "in_general": "The crystal is relaxed with density functional theory in VASP, a plane-wave PAW code, using OFR2, a meta-GGA functional that takes the density's Laplacian in place of the orbitals' kinetic energy, with spin. DFT starts from a learned potential's guess (PET-MAD or PET-OMat) where that lies near the starting structure, and from the starting structure too where the guess goes far. A few collinear magnetic orders are tried wherever a moment survives, and the relaxation keeps the starting symmetry unless such an order lowers it. All this is at 0 K, for perfectly ordered crystals, without zero-point energy, spin–orbit coupling, a Hubbard U or long-range dispersion forces. VASP gives the energies, forces and stresses, and our own optimiser moves the atoms and the cell, with the stress corrected for the finite cutoff. In our tests 14 of 17 magnets with up to four atoms gave a result, for 4 to 38 core-hours each, and most larger ones hadn't after three hours on 16 CPUs. Its stress missed its energy's slope by enough to move the volumes of elemental H, Mn and Fe by 4 to 5%, and its forces on Zr were noisy by up to 0.08 eV/Å. Two elements that it doesn't take here converged in it to energies that seem too low by over 0.1 eV per atom, and a compound could do the same.", "caveats": ["In our tests this functional took one or more elements, which it isn't run on, to energies that seem too low by over 0.1 eV per atom. A compound could do the same."]}, "structure": {"cell": {"a": 5.92}, "sites": [["Ni", "8c", 0.25, 0.25, 0.25], ["Ta", "4a", 0, 0, 0], ["Al", "4b", 0.5, 0.5, 0.5]], "relaxed_in": "OFR2", "starting_structure": "a calculated one from the Materials Project", "before_relaxation": {"space_group": "Fm-3m", "cell": {"a": 5.935}, "sites": [["Ni", "8c", 0.25, 0.25, 0.25], ["Ta", "4a", 0, 0, 0], ["Al", "4b", 0.5, 0.5, 0.5]]}}, "values": {"volume_Å3_per_atom": 12.97, "density_g_per_cm3": 10.41, "formation_energy_eV_per_atom": -0.464, "band_gap_eV": 0.0, "magnetic_order": "none"}, "notes_on_the_results": {"notes": ["Relaxed Ni₂TaAl: space group Fm-3m, 4 atoms in the primitive cell, 12.97 Å³ per atom, 10.41 g/cm³", "Neighbours: Ni has 4 Ta at 2.56 Å, 4 Al at 2.56 Å and 6 Ni at 2.96 Å. Ta has 8 Ni at 2.56 Å and 6 Al at 2.96 Å. Al has 8 Ni at 2.56 Å and 6 Ta at 2.96 Å.", "Formation energy: −0.464 eV per atom, from ferromagnetic fcc Ni (space group Fm-3m), bcc Ta (space group Im-3m) and fcc Al (space group Fm-3m).", "Magnetism: no moments. No lower state came from starting with parallel spins.", "Band gap (OFR2): none, so it is a metal. The density of states at the Fermi level, averaged over about 0.1 eV, is 0.54 per eV per atom."]}, "run_times": {"this_calculation": ["VASP, OFR2 single point, 4 runs (4 atoms, light settings): from 58 s (432 k-points) to 3.2 min (432 k-points, spin-polarised) on 4 vCPUs (AMD EPYC), summing to 7.2 min.", "The learned potential PET-OMat, finite-difference Hessian to precondition DFT's relaxation, 2 runs (4 atoms): 8 to 9 s each on 4 vCPUs.", "VASP, OFR2 relaxation (4 atoms, 7×7×7 k-mesh, 3 steps): 3.7 min on 4 vCPUs (AMD EPYC).", "VASP, OFR2 relaxation (4 atoms, 13×13×13 k-mesh, 3 steps): 2.7 min on 16 vCPUs (Intel Xeon).", "VASP, OFR2 single point with band energies (4 atoms, 1,024 k-points, bands at 83 k-points): 3.3 min on 4 vCPUs (AMD EPYC).", "Together these used 1.7 vCPU-hours."]}}